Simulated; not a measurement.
{"formula": "CsBe2GaCl6", "space_group": "C2/c", "property": "electric field gradients and quadrupole couplings", "method": {"name": "r²SCAN+rVV10", "program": "dft", "known_error": "In our tests on 74 crystals, 83 quadrupole couplings of various elements lay typically 10% from the measured ones, and within 25% four times in five, though small ones can be far off."}, "notes": ["The gradients are for atoms at rest. Vzz is the tensor's principal value of largest size. A coupling is the size of eQVzz/h, for the isotope's tabulated quadrupole moment Q (Stone, IAEA, INDC(NDS)-0833, 2021). A site's number counts its element's sites in the structure's order.", "The remaining notes are on the crystal's structure and ground state.", "The gap of a halide in r²SCAN+rVV10 is typically 25 to 35% too narrow, by our tests."], "values": {"sites": {"Cs": {"Vzz_1e21_V_per_m2": -1.14, "asymmetry": 0.56, "isotope": "133Cs", "quadrupole_coupling_size_MHz": 0.095, "highest_NQR_line_MHz": 0.02}, "Be": {"Vzz_1e21_V_per_m2": 0.98, "asymmetry": 0.13, "isotope": "9Be", "quadrupole_coupling_size_MHz": 1.25, "highest_NQR_line_MHz": 0.626}, "Ga": {"Vzz_1e21_V_per_m2": -0.98, "asymmetry": 0.74, "isotope": "69Ga", "quadrupole_coupling_size_MHz": 4.04, "highest_NQR_line_MHz": 2.2}, "Cl1": {"Vzz_1e21_V_per_m2": 8.01, "asymmetry": 0.34, "Vzz_axis": "towards a neighbouring Be", "isotope": "35Cl", "quadrupole_coupling_size_MHz": 15.8, "highest_NQR_line_MHz": 8.06}, "Cl2": {"Vzz_1e21_V_per_m2": 8.95, "asymmetry": 0.46, "Vzz_axis": "towards a neighbouring Be", "isotope": "35Cl", "quadrupole_coupling_size_MHz": 17.7, "highest_NQR_line_MHz": 9.15}, "Cl3": {"Vzz_1e21_V_per_m2": 7.87, "asymmetry": 0.33, "Vzz_axis": "towards a neighbouring Be", "isotope": "35Cl", "quadrupole_coupling_size_MHz": 15.5, "highest_NQR_line_MHz": 7.91}}}, "structure": {"cell": {"a": 10.697, "b": 13.221, "c": 9.019, "beta": 110.41}, "sites": [["Cs", "4e", 0, 0.1527, 0.25], ["Be", "8f", 0.2454, 0.386, 0.29], ["Ga", "4e", 0, 0.5718, 0.25], ["Cl", "8f", 0.0801, 0.3924, 0.1124], ["Cl", "8f", 0.1623, 0.2392, 0.6548], ["Cl", "8f", 0.1979, 0.0053, 0.0821]], "relaxed_in": "r²SCAN+rVV10", "starting_structure": "a calculated one from the Alexandria database"}, "ground_state": {"method": "r²SCAN+rVV10", "program": "dft", "energy_above_hull_meV_per_atom": 123, "magnetic_order": "none"}, "notes_on_the_results": {"notes": ["By Löwdin's projections, Cl1's p orbital along the axis of Vzz holds 1.69 electrons, and the two across it 1.83 each on average; Cl2's p orbital along the axis of Vzz holds 1.69 electrons, and the two across it 1.85 each on average; Cl3's p orbital along the axis of Vzz holds 1.70 electrons, and the two across it 1.84 each on average. These counts move charge from anions to cations, so they compare only between sites with like neighbours, and to about 0.03 electron. In our tests an imbalance of under 0.2 electron followed the gradient poorly."]}, "run_times": {"this_property": ["r²SCAN+rVV10 single point with electric field gradients (20 atoms, 84 k-points): 17 s on 16 vCPUs (Intel Xeon).", "r²SCAN+rVV10 single point (20 atoms, 84 k-points): 34 s on 16 vCPUs (Intel Xeon).", "Together these used 14 vCPU-minutes."]}}